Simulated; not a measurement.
{"formula": "Y3Ni4Sn2", "space_group": "C2/m", "property": "relaxed structure and formation energy", "method": {"name": "r²SCAN", "program": "dft", "known_error": "On alloys and other crystals with few anions or none in our tests, it missed measured formation enthalpies by 0.05 eV per atom and volumes by 1.5% on average. Its competing phases and elements may have used any of our builds. Put on one zero, their energies agreed within 0.13 meV per atom in nine of ten, but about one magnetic run in fifty ended in another state."}, "notes": ["A learned potential took the relaxation's first steps, and DFT finished it. No distortion of lower symmetry was looked for, except any that an order of spins or orbitals brings, so the crystal may be unstable against one.", "The values with spin–orbit coupling rest on a further run, with no atom moved. All the others leave it out.", "The hull is built from a list of measured and predicted phases of these elements, in the same method. Most of those were relaxed by a learned potential and then loosely by DFT, which in a few left the potential's cell as it was.", "In our tests the cohesive energies of 22 transition metals missed by 0.4 eV per atom on average, and a compound carries its elements' errors in proportion.", "The states at the Fermi level are averaged over about 0.1 eV.", "A label such as Y1 counts that element's sites, in the structure's order.", "The formation energy is relative to hcp Y (ferromagnetic in r²SCAN, unlike the real metal; the moments lower that metal by about 40 meV per Y atom), ferromagnetic fcc Ni and grey Sn.", "Our list of phases has no other structure of this formula, so none was compared.", "r²SCAN puts grey tin, the reference for Sn, about 0.1 eV per atom too far below white tin, the metal (against the real difference in Mehl et al., arXiv:2010.07168). So a metal's formation energy can be about 0.1 eV too high for each Sn atom, as our fit to measured intermetallics also finds, with a wide scatter. That changes its energy above the hull only where elemental Sn is a competing phase."], "structure": {"cell": {"a": 9.851, "b": 4.242, "c": 8.378, "beta": 95.9}, "sites": [["Y", "2a", 0, 0, 0], ["Y", "4i", 0.3712, 0, 0.6172], ["Ni", "4i", 0.0764, 0, 0.6215], ["Ni", "4i", 0.2665, 0, 0.9172], ["Sn", "4i", 0.3274, 0, 0.2197]], "relaxed_in": "r²SCAN", "before_relaxation": {"source": "a calculated one from the Alexandria database", "space_group": "C2/m", "cell": {"a": 9.878, "b": 4.274, "c": 8.455, "beta": 95.95}, "sites": [["Y", "2a", 0, 0, 0], ["Y", "4i", 0.3718, 0, 0.6166], ["Ni", "4i", 0.0767, 0, 0.6217], ["Ni", "4i", 0.2702, 0, 0.9173], ["Sn", "4i", 0.3261, 0, 0.2209]]}}, "values": {"formation_energy_eV_per_atom": -0.524, "energy_above_hull_meV_per_atom": 76, "cohesive_energy_eV_per_atom": 4.69, "band_gap_eV": 0.0, "states_at_fermi_level_per_eV_per_atom": 0.54, "unenhanced_sommerfeld_coefficient_mJ_per_K2_per_mol_of_atoms": 1.28, "density_g_per_cm3": 7.05, "volume_Å3_per_atom": 19.35, "magnetic_order": "none", "formation_energy_with_spin_orbit_eV_per_atom": -0.524, "band_gap_with_spin_orbit_eV": 0.0, "states_at_fermi_level_with_spin_orbit_per_eV_per_atom": 0.55, "dimensions_of_bonding": 3, "is_polar": false, "nearest_neighbours_Å": {"Ni–Ni": 2.4, "Ni–Sn": 2.54, "Y–Ni": 2.78}, "neighbours": {"Y1": "8 Ni (2 at 2.78, 4 at 3.15 and 2 at 3.33 Å, the nearest two 180° apart) and 6 Sn (4 at 3.38 and 2 at 3.55 Å)", "Y2": "6 Ni at 2.81 to 3.00 Å, 4 Sn (1 at 3.14, 2 at 3.28 and 1 at 3.31 Å) and 3 Y (1 at 3.36 and 2 at 3.62 Å)", "Ni1": "2 Ni at 2.40 and 2.95 Å, 2 Sn at 2.63 Å and 6 Y at 2.91 to 3.33 Å", "Ni2": "3 Sn at 2.54 Å, 3 Ni (2 at 2.57 and 1 at 2.95 Å) and 4 Y (1 at 2.78, 1 at 2.81 and 2 at 3.15 Å)", "Sn": "5 Ni (3 at 2.54 and 2 at 2.63 Å) and 7 Y at 3.14 to 3.55 Å [distorted icosahedron]"}, "lowest_mixture_of_other_formulas": [{"formula": "YNiSn", "space_group": "Pnma", "share_of_atoms": 0.556, "formation_energy_eV_per_atom": -0.708, "structure_is_from": "the Materials Project"}, {"formula": "YNi3", "space_group": "R-3m", "share_of_atoms": 0.346, "formation_energy_eV_per_atom": -0.349, "structure_is_from": "the Materials Project"}, {"formula": "Y5Sn3", "space_group": "P6_3/mcm", "share_of_atoms": 0.099, "formation_energy_eV_per_atom": -0.866, "structure_is_from": "the Materials Project"}], "energy_above_that_mixture_meV_per_atom": 76}, "notes_on_the_results": {"notes": ["No lower state came from starting with parallel or opposed spins."]}, "run_times": {"relaxation_and_ground_state": ["The learned potential PET-OMat, first guess at the structure, which DFT may not use (9 atoms): 14 s on 4 vCPUs (AMD EPYC).", "r²SCAN single point, 5 runs (9 atoms): from 13 s (200 k-points, light settings) to 41 s (240 k-points, light settings) on 4 vCPUs, summing to 2.2 min.", "r²SCAN single point, 9 runs: from 8 s (9 atoms, 200 k-points, spin-polarised, light settings) to 26 s (18 atoms, 120 k-points, spin-polarised, light settings) on 16 vCPUs, summing to 2.4 min.", "r²SCAN relaxation (9 atoms, 240 k-points, 6 steps): 13 s on 16 vCPUs (AMD EPYC).", "r²SCAN single point with band energies (9 atoms, 288 k-points, bands at 348 k-points): 28 s on 16 vCPUs (Intel Xeon).", "r²SCAN single point with density of states (9 atoms, 108 k-points, 864-point k-mesh for the density of states): 13 s on 16 vCPUs (AMD EPYC).", "r²SCAN+SOC single point with density of states (9 atoms, 108 k-points, 864-point k-mesh for the density of states): 33 s on 16 vCPUs (AMD EPYC).", "Together these used 72 vCPU-minutes."]}}